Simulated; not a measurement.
{"formula": "K2HgSnTe4", "space_group": "I-42m", "property": "relaxed structure and formation energy", "method": {"name": "r²SCAN+rVV10", "program": "dft", "known_error": "On compounds with a large volume per atom in our tests, it missed measured formation enthalpies by 0.06 eV per atom and volumes by 1.7% on average. Its competing phases and elements may have used any of our builds. Put on one zero, their energies agreed within 0.13 meV per atom in nine of ten, but about one magnetic run in fifty ended in another state."}, "notes": ["A learned potential took the relaxation's first steps, and DFT finished it. No distortion of lower symmetry was looked for, except any that an order of spins or orbitals brings, so the crystal may be unstable against one.", "The values with spin–orbit coupling rest on a further run, with no atom moved. All the others leave it out.", "The hull is built from a list of measured and predicted phases of these elements, in the same method. Most of those were relaxed by a learned potential and then loosely by DFT, which in a few left the potential's cell as it was.", "Our list of phases has no other structure of this formula, so none was compared.", "The relaxed crystal is itself among the listed phases, one from the Materials Project.", "Without spin–orbit coupling, a narrow gap in r²SCAN+rVV10 of a compound of Sb, Te, Hg or Tl can be too wide as well as too narrow.", "With spin–orbit coupling a gap in r²SCAN+rVV10 is usually too narrow, so it needn't be nearer the real one than the gap without."], "caution": "Some of these results are doubtful; see the notes after them.", "values": {"formation_energy_eV_per_atom": -0.693, "energy_above_hull_meV_per_atom": 0, "cohesive_energy_eV_per_atom": 2.7, "band_gap_eV": 0.68, "gap_is_direct": false, "least_direct_gap_eV": 0.95, "density_g_per_cm3": 5.58, "volume_Å3_per_atom": 33.75, "magnetic_order": "none", "formation_energy_with_spin_orbit_eV_per_atom": -0.693, "band_gap_with_spin_orbit_eV": 0.56, "least_direct_gap_with_spin_orbit_eV": 0.87, "dimensions_of_bonding": 3, "is_polar": false, "nearest_neighbours_Å": {"Sn–Te": 2.78, "Hg–Te": 2.89, "K–Te": 3.61}, "neighbours": {"K": "8 Te (4 at 3.61 and 4 at 3.69 Å) and 2 K at 3.67 Å", "Hg": "4 Te at 2.89 Å [HgTe₄ tetrahedron, angles 97 to 116°]", "Sn": "4 Te at 2.78 Å [SnTe₄ tetrahedron, angles 102 to 113°]", "Te": "1 Sn at 2.78 Å, 1 Hg at 2.89 Å (Sn–Te–Hg 81°) and 4 K (2 at 3.61 and 2 at 3.69 Å)"}, "shortest_distances_of_other_pairs_Å": {"Hg–Sn": 3.67}, "lowest_mixture_of_other_formulas": [{"formula": "K2SnTe3", "space_group": "Cmce", "share_of_atoms": 0.75, "formation_energy_eV_per_atom": -0.839, "structure_is_from": "the Materials Project"}, {"formula": "HgTe", "space_group": "F-43m", "share_of_atoms": 0.25, "formation_energy_eV_per_atom": -0.161, "structure_is_from": "the Materials Project"}], "energy_above_that_mixture_meV_per_atom": -24}, "structure": {"cell": {"a": 8.576, "c": 7.343}, "sites": [["K", "4c", 0, 0.5, 0], ["Hg", "2a", 0, 0, 0], ["Sn", "2b", 0, 0, 0.5], ["Te", "8i", 0.1781, 0.1781, 0.2616]], "relaxed_in": "r²SCAN+rVV10", "before_relaxation": {"source": "a calculated one from the Materials Project", "space_group": "I-42m", "cell": {"a": 8.787, "c": 7.472}, "sites": [["K", "4c", 0, 0.5, 0], ["Hg", "2a", 0, 0, 0], ["Sn", "2b", 0, 0, 0.5], ["Te", "8i", 0.1754, 0.1754, 0.2622]]}}, "notes_on_the_results": {"notes": ["With a gap as narrow as this crystal's, r²SCAN+rVV10 can put the wrong valley lowest, as it does in Ge.", "Through its 4 Te, Hg shares edges with 2 Sn. Through its 4 Te, Sn shares edges with 2 Hg. That count leaves out K.", "The formation energy is relative to bcc K, solid Hg, grey Sn and trigonal Te.", "No moments survive from a start with parallel spins.", "The band gap is indirect, from a point near k = (0.21, 0.21, 0) to the zone-boundary point k = (1, 0, 0). The least direct gap lies at the zone-boundary point k = (1, 0, 0). Here k is in the reciprocal axes of the conventional cell."]}, "run_times": {"relaxation_and_ground_state": ["r²SCAN+rVV10 single point, 4 runs (8 atoms): from 13 s (6×6×6 k-mesh) to 21 s (32 k-points, spin-polarised) on 4 vCPUs (Intel Xeon), summing to 68 s.", "r²SCAN+rVV10 relaxation (8 atoms, 4×4×4 k-mesh, 6 steps): 4 s on one H100 GPU.", "r²SCAN+rVV10 single point with band energies, 2 runs (8 atoms, 5×5×5 k-mesh): 24 s (bands at 60 k-points) and 31 s (bands at 21 k-points) on 4 vCPUs.", "r²SCAN+rVV10+SOC single point with band energies (8 atoms, 45 k-points, bands at 9 k-points): 19 s on 4 vCPUs (AMD EPYC 9R45).", "r²SCAN+rVV10+SOC single point with band energies (8 atoms, 45 k-points, with a search for the band edges over many further k-points): 29 s on 16 vCPUs (Intel Xeon).", "Together these used 17 vCPU-minutes and 4 s of an H100."]}}